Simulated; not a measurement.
{"formula": "MgBr2", "space_group": "P-3m1", "property": "relaxed structure and ground state", "method": {"name": "r²SCAN+D3", "program": "dft", "in_general": "The crystal is relaxed with density functional theory in a plane-wave PAW code, using r²SCAN+D3, with spin. That is r²SCAN, a meta-GGA functional, with the D3(BJ) correction for dispersion forces. DFT starts from a learned potential's guess (PET-MAD or PET-OMat) where that lies near the starting structure, and from the starting structure too where the guess goes far. A few collinear magnetic orders are tried wherever a moment survives, and the relaxation keeps the starting symmetry unless such an order lowers it. All this is at 0 K, for perfectly ordered crystals, without zero-point energy, spin–orbit coupling or a Hubbard U. D3 adds an attraction between pairs of atoms, whose strength goes by their elements and their numbers of neighbours. It is used with Becke–Johnson damping and without its three-body term. D4 has one, but its pair terms differ too, since they depend on charges and have other fitted numbers. In the binding between layers, chains or molecules, that difference outweighed the triples in about half of 38 crystals that we compared. For some elements the pairs' strength can change abruptly with the number of neighbours, which put steps of up to 75 meV per atom in the energies of their measured crystals as we scaled the cells. Such steps turned up with Cr, Mn, Fe, Co, Ni, Ge, Mo, Tc, Ru, Pd, In, Sn, W, Re, Tl and Pb, though seldom with some of them."}, "structure": {"cell": {"a": 3.827, "c": 6.271}, "sites": [["Mg", "1a", 0, 0, 0], ["Br", "2d", "1/3", "2/3", 0.2388]], "relaxed_in": "r²SCAN+D3", "starting_structure": "a calculated one from the Materials Project", "before_relaxation": {"space_group": "P-3m1", "cell": {"a": 3.857, "c": 6.402}, "sites": [["Mg", "1a", 0, 0, 0], ["Br", "2d", "1/3", "2/3", 0.2335]]}}, "values": {"volume_Å3_per_atom": 26.51, "density_g_per_cm3": 3.84, "formation_energy_eV_per_atom": -1.717, "band_gap_eV": 5.21, "least_direct_gap_eV": 5.21, "magnetic_order": "none"}, "measured": ["Measured at an unlisted temperature: a = 3.810 Å and c = 6.260 Å (Wyckoff, Crystal Structures, volume 1, 1963; COD 9009107). The relaxed volume is 1.1% larger. Only the cell is compared, since that entry's coordinates are uncertain."], "notes_on_the_results": {"notes": ["Relaxed MgBr₂: space group P-3m1, 3 atoms in the primitive cell, 26.51 Å³ per atom, 3.84 g/cm³", "Neighbours: Mg has 6 Br at 2.67 Å [MgBr₆ octahedron]. Br has 3 Mg at 2.67 Å. The shortest Mg–Mg distance is 3.83 Å.", "The strongest bonds, judged by their lengths, form layers, and the shortest contact between those is Br–Br at 3.95 Å.", "Formation energy: −1.717 eV per atom, from hcp Mg (space group P6_3/mmc) and solid Br₂ (space group Cmce).", "Magnetism: no moments survive from a start with parallel spins.", "Band gap (r²SCAN+D3): 5.21 eV, direct, at Γ."]}, "run_times": {"this_calculation": ["r²SCAN+D3 single point (3 atoms, 144 k-points, spin-polarised): 3 s on 4 vCPUs (AMD EPYC).", "r²SCAN+D3 relaxation, 2 runs (3 atoms): 4 s (144 k-points, 6 steps) and 4 s (576 k-points, 3 steps) on 4 vCPUs (AMD EPYC).", "r²SCAN+D3 single point with band energies, 2 runs (3 atoms, 144 k-points): 3 s (bands at 4 k-points) and 4 s (bands at 125 k-points) on 4 vCPUs (AMD EPYC).", "s-dftd3, D3 dispersion energies at several volumes (3 atoms): 1 s on 4 vCPUs (AMD EPYC).", "Together these used 76 vCPU-seconds."]}}